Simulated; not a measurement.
{"formula": "LaPd2BiSb", "space_group": "P4/nmm", "property": "optical response and colour of a metal", "method": {"name": "r²SCAN", "program": "dft", "known_error": "In our tests on 21 metals, its reflectance near 633 nm missed the measured one by 4 percentage points in the median, but by 19 to 28 in copper, TiN and AuAl₂, and in an earlier test by 38 in VN."}, "notes": ["The spectrum is that of independent particles, without local fields or spin–orbit coupling. The free electrons' damping isn't calculated, but taken as 0.1 eV. The transitions between bands are smeared by 0.1 eV, and their lifetimes, which would smooth peaks and dips, are left out.", "A reflectance is a flat surface's at normal incidence, and the colour is that of its mirror reflection in daylight. They and ε are means over polarisations. The film is free-standing and has that mean ε, and the sunlight is AM1.5G. The sphere is far smaller than the wavelength, and a value for a range is a mean over photon energy.", "r²SCAN misplaces the f levels of La, so the transitions from or to them are unreliable.", "The lowest plasmon is taken as the first energy at which ε₁ rises through zero with an ε₂ under 2, or under 5 if that zero is sharp. The strongest peak of energy loss can lie far higher. Over 8 eV ε₁ often grazes zero, so the plasmon can be many eV wide, and another zero could have counted. Its energy hasn't been tested against measurement."], "values": {"unscreened_plasma_energy_of_free_electrons_eV": 3.69, "least_unscreened_plasma_energy_over_polarisations_eV": 3.21, "polarisation_of_plasmon_and_onset": "across c", "lowest_plasmon_eV": 11.79, "interband_onset_eV": null, "reflectance_percent": {"450 nm": 45, "550 nm": 49, "633 nm": 47, "650 nm": 48}, "permittivity_at_633_nm": {"ε1": 0.89, "ε2": 14}, "interband_ε2": {"0.5 eV": 65, "0.75 eV": 36, "1 eV": 26, "1.25 eV": 20, "1.5 eV": 15, "2 eV": 14, "3 eV": 10, "5 eV": 8.1}, "colour_CIELAB": {"L*": 75, "a*": -3, "b*": 3, "C*": 4}, "sunlight_absorbed_by_an_opaque_piece_percent": 45, "daylight_through_a_10_nm_film_percent": 30, "width_of_hyperbolic_range_eV": 0.0, "absorption_of_a_small_sphere_in_water_um2_per_um3": {"400 to 700 nm": 19, "700 to 1350 nm": 7.4}, "mean_interband_ε2_from_800_to_2500_nm": 30}, "structure": {"origin_choice": 2, "cell": {"a": 4.659, "c": 11.024}, "sites": [["La", "2c", 0.25, 0.25, 0.2248], ["Pd", "2a", 0.75, 0.25, 0], ["Pd", "2c", 0.25, 0.25, 0.6431], ["Bi", "2b", 0.75, 0.25, 0.5], ["Sb", "2c", 0.25, 0.25, 0.8764]], "relaxed_in": "r²SCAN", "starting_structure": "a calculated one from the Open Quantum Materials Database"}, "ground_state": {"method": "r²SCAN", "program": "dft", "energy_above_hull_meV_per_atom": 20, "magnetic_order": "none"}, "notes_on_the_results": {"notes": ["The free electrons' plasma energy is 3.69 eV (3.9 across c and 3.2 along c). The plasmon is given for light polarised across c, where the crystal conducts best. That polarisation's ε₁ first rises through zero at 1.98 eV, but with an ε₂ of 14 that is too damped to count as a plasmon. The lowest zero that is sharp, or has little loss, is the plasmon at 11.79 eV.", "For light polarised across c, the ε₂ of the transitions between bands is already over 1 at 0.3 eV, the lowest energy that is looked at, so no onset is given. A clear window, in which it stays under 1 just above the plasmon, is looked for only where the plasmon lies under 5 eV.", "At 633 nm, by axis, ε is −0.29 + 14i across c and 3.2 + 16i along c.", "The absorption of a small sphere of it in water has no strong, clear peak between 0.5 and 5 eV, but rises to 56 μm² per μm³ by 5 eV. The sphere's plasmon needs ε₁ near −3.5 and a small ε₂.", "From 2.24 eV to 3.62 eV, ε₁ is negative for one polarisation and positive for another, and that is the widest of several such stretches. But to count as hyperbolic it has to be larger in size than ε₂ in both, and no such range is 0.05 eV wide. Within that stretch it comes nearest at 2.79 eV, where ε is −1.8 + 10i across c and 1.7 + 10i along c."]}, "run_times": {"this_property": ["r²SCAN single point with independent-particle optics (10 atoms, 256 k-points, 128-point k-mesh for the optics, 189 bands, k·p interpolation between the k-points): 2.2 min on 4 vCPUs (AMD EPYC)."]}}